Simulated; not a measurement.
{"material": "amorphous SiO₂/largely crystalline HfO₂ with an oxide layer of 75% Ga and 25% Y", "family": "dipole layers between amorphous silica and largely crystalline hafnia", "design": {"dopant": "Ga", "codopant": "Y", "share": 25}, "added_cations_1e14_per_cm2": {"Ga": 5.44, "Y": 1.81}, "method": "Learned potentials made this structure. NEP89 quenched the two films, and PET-MAD relaxed them, and then, with every mass set to 25 u, melted the middle of the stack at 5000 K, held it at 3200 K for 4.5 ps, cooled it to 1400 K in 9 ps and then to 100 K, and relaxed it. r²SCAN at 500 eV (PAW, Γ point, dipole correction) then relaxed it for up to 12 steps, towards 0.12 eV/Å. Atoms tagged 0 stayed where the potentials put them, and those tagged 2 moved as one body. The undoped stacks' and crystalline oxides' values were calculated beforehand in the DFT code, with the same PAW files. A threshold shift is the vacuum step of a blank, which is the same stack with a layer of HfO₂, less this stack's.", "check_against_measurements": "This method missed its check: for six elements, differences between mean shifts were 0.32 V off, where 0.25 was allowed and predicting no change gives 0.44. That supports a large change's direction, and not its size. The other quantities are unchecked. No measured shift was compared for Ga. Measured with Y alone, in other stacks: −0.14 V for 0.1 nm of its oxide, and −0.22 V for 0.7 nm (Zheng et al., IEEE Transactions on Electron Devices, 2022).", "limits": "There is no silicon channel, gate metal or fixed charge, and the layer was put at the interface by hand. The potentials have no explicit long-range electrostatics. PET-MAD's energies favour large dipoles more than r²SCAN's do, so it probably exaggerates differences between layers. The slab's free faces can set its gap. The melt's height is fixed by an assumed volume for each oxide, which the added thickness mostly repeats.", "note": "This is one small glass. Its step scatters from glass to glass by 0.6 to 1.2 V, depending on the layer, so only the mean of many is a prediction. A state's shares are as the DFT code divides it among the atoms, and another division would give other shares.", "zero_of_the_shifts": "The blank only adds HfO₂ to HfO₂, which should shift nothing, yet its vacuum step lies 0.26 ± 0.05 V from that of the stack with no layer, for an unknown cause. So the zero of these shifts is unsure by about that much, and those from the blank were mostly more negative than the measured ones. This layer's mean shift is negative from the blank and positive from the stack with no layer, so the calculation doesn't show which way it moves a threshold.", "threshold_shift_of_all_cells_V": {"mean": -0.03, "standard_error": 0.063, "cells": 128, "mean_from_the_stack_with_no_layer": 0.234}, "r2SCAN": {"vacuum_step_hafnia_less_silica_eV": -1.587, "slab_gap_eV": 3.966, "highest_filled_state_shares": {"Si": 0.0, "O": 0.95, "Hf": 0.05, "Y": 0.0, "Ga": 0.0}, "lowest_empty_state_shares": {"Si": 0.04, "O": 0.55, "Hf": 0.2, "Y": 0.01, "Ga": 0.21}, "threshold_shift_V": -0.107, "largest_force_left_eV_per_angstrom": 0.077, "dopants": {"Ga": {"effective_coordination_number": 3.89, "oxygen_bond_angstrom": 1.868, "share_of_its_oxygens_on_Si": 0.35, "share_of_its_oxygens_on_Hf": 0.7}, "Y": {"effective_coordination_number": 5.61, "oxygen_bond_angstrom": 2.233, "share_of_its_oxygens_on_Si": 0.5, "share_of_its_oxygens_on_Hf": 0.5}}, "Si_O_Si_bridges": 41, "oxygens_on_one_Si": 14, "O_O_bonds": 0}, "structure_from_the_learned_potentials": {"cell_angstrom": [10.5, 10.5, 29.0], "elements": "Si O O O O O Si O O O O O Si Si O Si O O O Si O O O Si O Si Si Si O O Si Si O Si Si Si O O O Si Si O Si O O Si O O O O O Si O Si O O O O Si O Si O Si O O O O O O O O O O O O O O O Hf Hf O O O O O Hf Hf Hf Hf O O O O O O O Hf O Hf Hf O Hf O Hf Hf O O O O O Hf O O O O O O Hf O O O Hf O O Hf Hf O Hf O O Hf O Hf Hf O Hf O O O O O O Hf Hf O O O O O O Y Ga Ga O Ga O O O Ga O Y O Ga Ga", "tags": "11011111001111111000010010000111011000100000100000101010101000101110011111122212122121211121221121222221222111211212211212111112221221221112221111111111111111111111", "positions_angstrom": [[9.967, 0.97, 11.664], [2.105, 10.149, 13.801], [5.498, 1.942, 7.853], [6.213, 6.797, 13.5], [10.448, 9.906, 11.638], [3.468, 8.292, 9.753], [2.544, 7.0, 9.428], [1.089, 0.81, 18.941], [8.62, 5.064, 6.753], [3.021, 6.167, 8.06], [0.826, 0.779, 16.325], [8.169, 3.765, 10.896], [4.774, 8.878, 10.53], [7.482, 2.584, 11.822], [1.08, 7.125, 12.97], [7.787, 7.03, 13.021], [4.854, 7.981, 11.848], [2.45, 4.68, 5.85], [6.457, 4.384, 8.082], [3.416, 8.642, 6.314], [3.221, 0.674, 7.493], [8.441, 5.777, 9.203], [1.993, 8.897, 7.11], [6.089, 3.212, 7.031], [10.29, 5.458, 11.192], [8.752, 9.887, 7.375], [2.376, 6.126, 6.545], [6.188, 8.374, 7.865], [5.011, 3.895, 6.027], [3.693, 1.788, 9.927], [1.218, 5.812, 11.874], [4.516, 1.496, 11.27], [9.232, 0.253, 6.076], [8.724, 5.28, 10.713], [0.975, 1.823, 17.66], [0.744, 7.982, 7.637], [3.233, 3.182, 7.846], [9.786, 8.64, 7.548], [1.046, 7.574, 9.164], [7.53, 5.58, 7.869], [8.826, 3.444, 6.654], [0.48, 1.343, 7.693], [0.002, 1.269, 6.134], [3.533, 9.895, 5.284], [2.366, 6.09, 10.755], [3.462, 3.5, 6.246], [7.404, 2.807, 6.183], [4.726, 8.61, 7.248], [8.807, 0.345, 8.695], [3.287, 2.171, 5.34], [6.37, 10.071, 17.554], [3.953, 1.818, 8.395], [2.066, 2.614, 14.5], [2.821, 0.724, 5.887], [1.817, 4.529, 12.705], [9.991, 2.781, 5.727], [7.374, 3.182, 13.288], [9.069, 2.975, 8.196], [4.882, 7.772, 13.44], [6.768, 6.92, 7.447], [9.789, 1.638, 8.754], [0.836, 6.633, 6.707], [2.824, 3.343, 13.245], [7.237, 9.408, 7.201], [4.701, 10.383, 11.162], [10.39, 1.723, 10.255], [8.338, 1.207, 11.712], [3.229, 7.18, 5.633], [1.272, 0.677, 5.373], [7.85, 6.332, 11.581], [1.223, 5.748, 18.979], [6.008, 8.659, 9.476], [3.962, 5.301, 20.052], [6.48, 6.741, 18.41], [8.779, 1.752, 20.032], [10.121, 5.309, 23.667], [2.064, 5.314, 23.706], [7.632, 3.566, 21.898], [9.895, 0.152, 19.597], [0.916, 0.059, 23.287], [8.275, 8.398, 16.029], [10.158, 3.558, 21.71], [2.065, 8.808, 23.706], [3.608, 7.135, 18.059], [4.865, 5.32, 23.648], [7.585, 8.641, 18.297], [3.496, 8.813, 22.172], [10.34, 6.947, 19.563], [10.415, 8.994, 16.606], [0.861, 8.604, 18.514], [4.867, 1.82, 23.65], [8.461, 4.7, 17.332], [10.158, 7.06, 21.71], [4.906, 7.065, 21.689], [8.956, 8.791, 20.032], [3.658, 6.875, 13.959], [8.749, 5.316, 22.194], [9.099, 5.381, 20.045], [8.748, 1.816, 22.194], [0.916, 7.061, 23.288], [7.634, 7.068, 21.898], [6.157, 0.068, 23.282], [4.865, 8.818, 23.646], [2.034, 6.78, 15.06], [0.917, 3.56, 23.289], [2.378, 0.06, 21.888], [4.906, 3.564, 21.693], [0.134, 7.084, 15.759], [8.068, 8.599, 13.029], [7.474, 0.599, 15.045], [6.158, 3.567, 23.281], [4.392, 4.416, 17.825], [6.79, 3.86, 19.22], [7.305, 5.318, 23.711], [3.81, 1.724, 20.107], [2.38, 3.564, 21.891], [10.121, 8.816, 23.666], [6.402, 4.859, 17.431], [2.453, 5.289, 16.216], [2.067, 1.81, 23.706], [6.136, 8.91, 19.729], [6.158, 7.068, 23.278], [4.308, 1.002, 15.535], [9.215, 7.29, 17.918], [4.881, 0.068, 19.244], [4.916, 7.212, 19.634], [3.59, 8.815, 20.023], [3.497, 1.813, 22.174], [7.308, 1.82, 23.716], [7.63, 0.07, 21.9], [4.814, 3.353, 19.591], [7.305, 8.819, 23.712], [3.496, 5.315, 22.174], [8.862, 3.637, 19.112], [2.377, 7.063, 21.887], [8.748, 8.819, 22.192], [6.718, 5.949, 15.848], [2.23, 2.798, 17.623], [10.116, 2.679, 17.9], [4.905, 0.066, 21.693], [10.125, 1.81, 23.662], [10.156, 0.056, 21.707], [8.725, 6.343, 16.052], [6.128, 1.154, 16.323], [0.074, 1.668, 12.986], [3.462, 2.159, 12.326], [5.947, 2.237, 11.311], [2.233, 8.599, 16.016], [4.09, 4.041, 13.985], [3.646, 10.153, 17.778], [3.597, 3.15, 16.064], [2.762, 5.452, 18.088], [3.453, 9.883, 15.137], [6.009, 3.28, 16.046], [2.662, 8.731, 18.242], [8.629, 6.102, 14.05], [4.928, 9.076, 14.376], [9.137, 10.074, 17.808], [8.24, 9.594, 14.524], [10.172, 9.628, 14.584], [6.179, 4.587, 14.163], [5.485, 1.82, 18.279], [0.983, 1.08, 14.436], [0.691, 9.063, 13.038]]}, "structure_after_r2SCAN": {"cell_angstrom": [10.5, 10.5, 29.0], "elements": "Si O O O O O Si O O O O O Si Si O Si O O O Si O O O Si O Si Si Si O O Si Si O Si Si Si O O O Si Si O Si O O Si O O O O O Si O Si O O O O Si O Si O Si O O O O O O O O O O O O O O O Hf Hf O O O O O Hf Hf Hf Hf O O O O O O O Hf O Hf Hf O Hf O Hf Hf O O O O O Hf O O O O O O Hf O O O Hf O O Hf Hf O Hf O O Hf O Hf Hf O Hf O O O O O O Hf Hf O O O O O O Y Ga Ga O Ga O O O Ga O Y O Ga Ga", "tags": "11011111001111111000010010000111011000100000100000101010101000101110011111122212122121211121221121222221222111211212211212111112221221221112221111111111111111111111", "positions_angstrom": [[9.933, 0.718, 11.618], [2.033, 9.807, 13.768], [5.498, 1.942, 7.853], [6.152, 6.364, 13.568], [10.404, 9.649, 11.592], [3.484, 8.097, 9.88], [2.501, 6.891, 9.455], [1.134, 0.293, 18.898], [8.62, 5.064, 6.753], [3.021, 6.167, 8.06], [0.833, 0.339, 16.291], [8.089, 3.498, 10.78], [4.813, 8.703, 10.58], [7.488, 2.328, 11.782], [0.97, 6.838, 12.931], [7.731, 6.635, 13.087], [5.073, 7.772, 11.853], [2.45, 4.68, 5.85], [6.457, 4.384, 8.082], [3.416, 8.642, 6.314], [3.221, 0.674, 7.493], [8.416, 5.688, 9.231], [1.993, 8.897, 7.11], [6.089, 3.212, 7.031], [10.236, 5.136, 11.162], [8.752, 9.887, 7.375], [2.376, 6.126, 6.545], [6.188, 8.374, 7.865], [5.011, 3.895, 6.027], [3.749, 1.699, 9.926], [1.146, 5.553, 11.84], [4.461, 1.297, 11.299], [9.232, 0.253, 6.076], [8.664, 5.018, 10.683], [0.981, 1.342, 17.651], [0.744, 7.982, 7.637], [3.233, 3.182, 7.846], [9.786, 8.64, 7.548], [1.047, 7.555, 9.165], [7.53, 5.58, 7.869], [8.826, 3.444, 6.654], [0.48, 1.343, 7.693], [0.002, 1.269, 6.134], [3.533, 9.895, 5.284], [2.261, 5.883, 10.706], [3.462, 3.5, 6.246], [7.404, 2.807, 6.183], [4.726, 8.61, 7.248], [8.807, 0.345, 8.695], [3.287, 2.171, 5.34], [6.42, 9.553, 17.635], [3.953, 1.818, 8.395], [1.98, 2.322, 14.492], [2.821, 0.724, 5.887], [1.788, 4.31, 12.724], [9.991, 2.781, 5.727], [7.54, 2.915, 13.257], [9.069, 2.975, 8.196], [4.89, 7.417, 13.411], [6.768, 6.92, 7.447], [9.789, 1.638, 8.754], [0.836, 6.633, 6.707], [2.749, 3.072, 13.256], [7.237, 9.408, 7.201], [4.61, 10.189, 11.212], [10.392, 1.593, 10.274], [8.303, 0.94, 11.601], [3.229, 7.18, 5.633], [1.272, 0.677, 5.373], [7.783, 5.975, 11.637], [1.29, 5.245, 18.978], [6.012, 8.61, 9.477], [4.066, 4.761, 20.134], [6.506, 6.193, 18.435], [8.882, 1.188, 20.091], [10.242, 4.736, 23.732], [2.185, 4.742, 23.772], [7.753, 2.994, 21.964], [9.999, -0.41, 19.649], [1.037, -0.514, 23.352], [8.296, 7.893, 16.106], [10.28, 2.985, 21.775], [2.186, 8.235, 23.772], [3.662, 6.641, 18.11], [4.987, 4.748, 23.714], [7.639, 8.102, 18.353], [3.618, 8.24, 22.237], [10.381, 6.397, 19.6], [10.48, 8.529, 16.608], [0.915, 8.087, 18.537], [4.988, 1.247, 23.715], [8.475, 4.163, 17.372], [10.279, 6.488, 21.776], [5.028, 6.492, 21.755], [9.058, 8.22, 20.09], [3.566, 6.59, 13.775], [8.87, 4.743, 22.26], [9.187, 4.804, 20.097], [8.87, 1.243, 22.259], [1.038, 6.488, 23.354], [7.755, 6.495, 21.964], [6.278, -0.504, 23.347], [4.987, 8.245, 23.711], [2.017, 6.366, 14.98], [1.039, 2.987, 23.354], [2.499, -0.512, 21.954], [5.027, 2.991, 21.759], [0.163, 6.604, 15.79], [7.979, 8.208, 13.109], [7.426, 0.134, 15.144], [6.28, 2.994, 23.347], [4.396, 3.898, 17.865], [6.818, 3.324, 19.262], [7.427, 4.745, 23.776], [3.897, 1.171, 20.172], [2.502, 2.991, 21.957], [10.242, 8.244, 23.731], [6.432, 4.318, 17.449], [2.541, 4.91, 16.157], [2.189, 1.237, 23.772], [6.216, 8.341, 19.799], [6.28, 6.495, 23.344], [4.206, 0.546, 15.584], [9.231, 6.712, 17.978], [4.974, -0.476, 19.326], [4.982, 6.649, 19.688], [3.672, 8.261, 20.103], [3.619, 1.24, 22.24], [7.43, 1.247, 23.782], [7.751, -0.503, 21.965], [4.853, 2.827, 19.645], [7.427, 8.246, 23.778], [3.618, 4.742, 22.239], [8.871, 3.084, 19.156], [2.499, 6.49, 21.952], [8.869, 8.246, 22.258], [6.752, 5.426, 15.885], [2.212, 2.349, 17.605], [10.109, 2.159, 17.909], [5.026, -0.507, 21.758], [10.247, 1.237, 23.728], [10.278, -0.516, 21.773], [8.763, 5.84, 16.102], [6.041, 0.624, 16.398], [-0.015, 1.341, 13.007], [3.337, 1.889, 12.314], [5.891, 2.027, 11.452], [2.225, 8.157, 15.957], [4.055, 3.695, 13.992], [3.71, 9.642, 17.893], [3.579, 2.716, 16.047], [2.797, 4.982, 18.033], [3.379, 9.459, 15.068], [5.971, 2.765, 16.046], [2.722, 8.23, 18.358], [8.616, 5.729, 14.09], [4.913, 8.678, 14.412], [9.208, 9.533, 17.87], [8.202, 9.132, 14.638], [10.125, 9.174, 14.611], [6.18, 4.126, 14.181], [5.553, 1.295, 18.343], [0.946, 0.752, 14.421], [0.586, 8.758, 13.005]]}, "run_times": ["melt and quench of 2 cells with the learned potential PET-MAD, 64 runs (164 atoms): 2,656 to 9,174 s each on 4 vCPUs (AMD EPYC, Intel Xeon).", "r²SCAN relaxation, 128 runs (164 atoms): 116 to 869 s each on 16 vCPUs (AMD EPYC, Intel Xeon).", "HSE06 single point, 4 runs (164 atoms): 796 to 1,583 s each on 16 vCPUs (Intel Xeon)."]}